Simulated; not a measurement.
{"formula": "ScFe6Ga6", "space_group": "Immm", "property": "magnetic ground state among collinear orders", "method": {"name": "r²SCAN", "program": "dft", "known_error": "On metals of V to Ni other than oxides and halides in our tests, it told rightly whether a magnet has a net moment or is an antiferromagnet in 82 of 96, made strong magnets' net moments 14% too large on average, and gave moments to 13 of 22 that have no magnetic order. Its competing phases and elements may have used one too. Put on one zero, their energies agreed within 0.13 meV per atom in nine of ten, but about one magnetic run in fifty ended in another state."}, "notes": ["The moments are spins alone, and a site's is that within a sphere whose radius is about 0.4 of its atom's shortest bond.", "A label such as Fe1 counts that element's sites, in the structure's order.", "The polarisation is averaged over about 0.1 eV.", "Moments that are too large can reverse the polarisation's sign, as they do in iron.", "In our tests r²SCAN made most magnetic metals' net moments too large, a few by over half. A weak moment can be several times too large, and even a large one may not be real."], "caution": "Some of these results are doubtful; see the notes after them.", "structure": {"cell": {"a": 4.974, "b": 8.453, "c": 8.561}, "sites": [["Sc", "2a", 0, 0, 0], ["Fe", "4h", 0, 0.2571, 0.5], ["Fe", "8k", 0.25, 0.25, 0.25], ["Ga", "4g", 0, 0.3278, 0], ["Ga", "4i", 0, 0, 0.3416], ["Ga", "4j", 0.5, 0, 0.1791]], "relaxed_in": "r²SCAN", "starting_structure": "a measured one from the Crystallography Open Database"}, "values": {"magnetic_order": "ferromagnetic", "kind_of_order_is_decided_in_this_method": true, "net_moment_μB_per_formula_unit": 12.96, "magnetisation_T": 0.84, "site_moments_μB": {"Sc": -0.24, "Fe1": 2.43, "Fe2": 2.41, "Ga1": -0.06, "Ga2": -0.08, "Ga3": -0.08}, "spin_polarisation_at_fermi_level_percent": 53, "list_of_orders": [{"order": "parallel spins", "energy_meV_per_magnetic_atom": 0}, {"order": "spins opposed in none of the Fe1–Fe2 pairs at 2.48 Å, half of the Fe1–Fe1 pairs at 4.11 Å and half of the Fe2–Fe2 pairs at 4.23 Å", "energy_meV_per_magnetic_atom": 7.7}, {"order": "spins opposed in none of the Fe1–Fe2 pairs at 2.48 Å, all of the Fe1–Fe1 pairs at 4.11 Å and all of the Fe2–Fe2 pairs at 4.23 Å", "energy_meV_per_magnetic_atom": 28}, {"order": "spins opposed in all of the Fe1–Fe2 pairs at 2.48 Å, all of the Fe1–Fe1 pairs at 4.11 Å and all of the Fe2–Fe2 pairs at 4.23 Å", "energy_meV_per_magnetic_atom": 310}]}, "ground_state": {"method": "r²SCAN", "program": "dft", "energy_above_hull_meV_per_atom": 0}, "notes_on_the_results": {"notes": ["By their coarse meshes of k-points, the list's energies can be several meV off.", "This is the lowest state found from 14 collinear starts. The list's distances and energies, per Fe, are from rougher runs with fewer k-points, on the structure relaxed from parallel spins. With the two compared states relaxed and with the full k-points, the best other state lies 7.3 meV per Fe higher. The best other state turns over less often than the simplest orders do, as with two layers up and two down. Against parallel spins, one of the simplest lies at +26 meV per Fe with the full k-points, and any that had only a rougher run may lie lower. The list leaves out further states, from +134 up."]}}